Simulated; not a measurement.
{"material": "amorphous SiO₂/largely crystalline HfO₂ with an oxide layer of 50% Gd and 50% Zr", "family": "dipole layers between amorphous silica and largely crystalline hafnia", "design": {"dopant": "Gd", "codopant": "Zr", "share": 50}, "added_cations_1e14_per_cm2": {"Gd": 3.63, "Zr": 3.63}, "method": "Learned potentials made this structure. NEP89 quenched the two films, and PET-MAD relaxed them, and then, with every mass set to 25 u, melted the middle of the stack at 5000 K, held it at 3200 K for 4.5 ps, cooled it to 1400 K in 9 ps and then to 100 K, and relaxed it. r²SCAN in VASP at 420 eV (PAW, Γ point, dipole correction) then relaxed it for up to 12 steps, towards 0.12 eV/Å. Atoms tagged 0 stayed where the potentials put them, and those tagged 2 moved as one body. A threshold shift is the vacuum step of a blank, which is the same stack with a layer of HfO₂, less this stack's. The learned potential is poor for open 4f shells, so it melted Y in place of Gd, and only the DFT relaxation tells the two apart. There Gd is trivalent, with its 4f electrons held in the core, so their levels are left out of the gap. Our DFT code has no PAW file of Eu, Gd or Yb with 4f in the core, so VASP calculated these cells. The undoped ones are our DFT code's.", "check_against_measurements": "This method missed its check: for six elements, differences between mean shifts were 0.32 V off, where 0.25 was allowed and predicting no change gives 0.44. That supports a large change's direction, and not its size. The other quantities are unchecked. Measured with Gd alone, in other stacks: about −0.35 V from a cap of unknown dose, though +0.11 V without the gate's silicon overlayer (Caraveo-Frescas et al., Applied Physics Letters, 2012). No measured shift was compared for Zr.", "limits": "There is no silicon channel, gate metal or fixed charge, and the layer was put at the interface by hand. The potentials have no explicit long-range electrostatics. PET-MAD's energies favour large dipoles more than r²SCAN's do, so it probably exaggerates differences between layers. The slab's free faces can set its gap. The melt's height is fixed by an assumed volume for each oxide, which the added thickness mostly repeats.", "note": "This is one small glass. Its step scatters from glass to glass by 0.6 to 1.2 V, depending on the layer, so only the mean of many is a prediction. A state's shares are of its weight inside VASP's PAW spheres, and another division would give other shares.", "zero_of_the_shifts": "The blank only adds HfO₂ to HfO₂, which should shift nothing, yet its vacuum step lies 0.26 ± 0.05 V from that of the stack with no layer, for an unknown cause. So the zero of these shifts is unsure by about that much, and those from the blank were mostly more negative than the measured ones. This layer's mean shift is negative from the blank and positive from the stack with no layer, so the calculation doesn't show which way it moves a threshold.", "threshold_shift_of_all_cells_V": {"mean": -0.202, "standard_error": 0.063, "cells": 128, "mean_from_the_stack_with_no_layer": 0.063}, "r2SCAN": {"vacuum_step_hafnia_less_silica_eV": -1.009, "slab_gap_eV": 4.069, "highest_filled_state_shares": {"Si": 0.0, "O": 0.94, "Hf": 0.04, "Zr": 0.01, "Gd": 0.02}, "lowest_empty_state_shares": {"Si": 0.0, "O": 0.13, "Hf": 0.83, "Zr": 0.03, "Gd": 0.0}, "threshold_shift_V": -0.387, "largest_force_left_eV_per_angstrom": 0.452, "dopants": {"Gd": {"effective_coordination_number": 5.39, "oxygen_bond_angstrom": 2.316, "share_of_its_oxygens_on_Si": 0.42, "share_of_its_oxygens_on_Hf": 0.53}, "Zr": {"effective_coordination_number": 4.66, "oxygen_bond_angstrom": 2.048, "share_of_its_oxygens_on_Si": 0.42, "share_of_its_oxygens_on_Hf": 0.58}}, "Si_O_Si_bridges": 40, "oxygens_on_one_Si": 17, "O_O_bonds": 0}, "structure_from_the_learned_potentials": {"cell_angstrom": [10.5, 10.5, 29.0], "elements": "Si O O Si O O O O O O O O O O Si O O O O Si O Si O Si O O O Si O O Si O Si Si O O O O O Si O O Si Si Si Si Si O O O O O O Si Si O O O Si Si Si Si O O O O O O Si Si O O O O Hf O O Hf Hf O O Hf O O O O O Hf Hf O O Hf Hf O O Hf O O O O O Hf O O O Hf Hf Hf O O Hf O O O Hf O O O O O O O O Hf O Hf Hf Hf Hf O O O O O O O O Hf Hf Hf Hf O O O O Zr Gd O Zr O O Gd O O Zr O O O Zr O O O O Gd O Gd", "tags": "1001111100110100100000001010110110011001000101000001100100111100111110012212212222211111122211212111212122211212122211221122112121112212122211111111111111111111111111", "positions_angstrom": [[5.556, 5.227, 9.793], [6.033, 1.217, 6.224], [3.886, 8.082, 8.54], [3.204, 3.29, 11.052], [4.123, 2.784, 12.253], [0.227, 5.754, 12.512], [0.156, 0.113, 9.459], [7.312, 2.121, 11.202], [4.447, 2.524, 7.95], [1.002, 2.716, 5.187], [6.897, 4.453, 10.227], [10.475, 1.629, 14.372], [8.086, 0.843, 7.909], [1.416, 8.107, 9.644], [3.244, 1.565, 8.48], [6.092, 9.52, 7.756], [3.373, 7.924, 11.956], [9.304, 9.105, 7.958], [6.905, 5.936, 5.952], [1.547, 9.244, 5.791], [5.449, 5.414, 8.203], [9.769, 4.477, 8.419], [0.288, 3.91, 7.319], [2.596, 6.413, 5.914], [5.83, 10.174, 19.885], [10.462, 9.365, 5.511], [8.305, 10.056, 10.298], [6.982, 0.121, 6.926], [4.597, 10.13, 12.766], [4.109, 4.61, 10.475], [2.14, 1.703, 5.802], [9.29, 3.914, 11.631], [3.83, 9.46, 11.522], [4.805, 9.402, 8.727], [7.857, 9.764, 5.858], [0.08, 5.15, 9.703], [2.385, 10.094, 11.009], [8.753, 5.523, 7.729], [1.642, 5.239, 5.316], [8.063, 3.345, 10.556], [5.622, 3.816, 6.051], [9.032, 7.354, 5.895], [8.516, 5.862, 6.165], [4.888, 9.836, 18.44], [4.952, 2.414, 6.4], [8.865, 9.558, 11.75], [9.152, 8.893, 6.323], [4.192, 6.049, 5.894], [2.104, 0.169, 5.25], [2.278, 7.878, 5.209], [9.487, 4.816, 5.304], [2.925, 2.14, 9.941], [10.424, 9.102, 11.565], [5.515, 5.344, 6.567], [2.284, 7.912, 8.291], [4.974, 9.531, 10.335], [2.138, 6.531, 7.469], [2.01, 1.713, 7.438], [9.086, 10.395, 8.91], [0.984, 9.507, 10.397], [0.263, 4.713, 11.272], [9.359, 0.45, 14.434], [3.814, 0.082, 8.318], [1.738, 9.137, 7.394], [1.717, 3.926, 11.396], [6.474, 1.744, 17.624], [5.543, 6.579, 10.641], [8.923, 3.269, 9.153], [7.292, 7.634, 13.53], [0.465, 4.179, 5.729], [3.65, 2.209, 5.452], [10.131, 9.639, 15.031], [7.292, 10.203, 23.747], [2.044, 3.192, 23.764], [10.461, 6.702, 18.05], [2.044, 10.197, 23.752], [4.488, 6.689, 23.813], [4.936, 6.738, 18.505], [5.916, 3.192, 22.273], [9.732, 3.196, 23.81], [7.292, 3.199, 23.74], [0.671, 10.197, 22.28], [9.733, 6.699, 23.804], [9.569, 2.653, 16.802], [8.231, 4.677, 15.887], [8.382, 10.394, 19.511], [6.124, 3.216, 20.187], [10.182, 3.424, 18.574], [2.438, 4.872, 19.608], [2.044, 6.699, 23.763], [4.488, 3.187, 23.808], [0.674, 3.198, 22.289], [1.021, 2.416, 15.891], [8.5, 2.904, 19.508], [10.057, 4.947, 21.995], [7.571, 2.675, 16.045], [2.08, 8.445, 21.8], [0.875, 3.234, 20.22], [1.411, 10.21, 20.146], [0.17, 6.98, 16.072], [7.328, 8.446, 21.795], [4.215, 4.906, 15.911], [10.055, 8.448, 21.989], [5.185, 6.728, 16.242], [2.083, 4.949, 21.807], [8.586, 8.447, 23.377], [3.336, 1.44, 23.386], [7.106, 1.474, 19.53], [2.963, 3.182, 15.994], [7.33, 4.955, 21.791], [2.137, 8.358, 19.751], [4.487, 10.189, 23.811], [9.156, 5.232, 18.866], [9.733, 10.197, 23.803], [8.583, 1.447, 23.374], [7.327, 1.448, 21.789], [1.132, 8.448, 17.988], [5.558, 3.476, 15.956], [10.056, 1.45, 21.99], [4.8, 1.44, 21.989], [3.82, 8.624, 18.69], [0.837, 6.781, 20.046], [4.806, 4.943, 21.998], [3.336, 8.439, 23.386], [8.67, 7.672, 18.21], [7.351, 4.774, 19.682], [8.584, 4.947, 23.378], [7.56, 8.644, 19.584], [5.918, 10.193, 22.278], [3.896, 0.745, 18.629], [1.211, 2.06, 17.993], [5.14, 1.038, 14.839], [2.08, 1.452, 21.801], [4.804, 8.441, 21.995], [3.418, 3.218, 19.72], [7.293, 6.698, 23.757], [3.617, 5.311, 17.794], [0.674, 6.698, 22.286], [5.922, 6.693, 22.283], [3.339, 4.94, 23.391], [2.298, 1.581, 19.621], [2.142, 0.582, 15.992], [3.48, 6.577, 19.981], [6.465, 5.403, 18.032], [0.416, 4.265, 14.851], [9.043, 4.504, 14.004], [1.336, 6.278, 14.361], [6.342, 6.697, 20.159], [4.348, 6.293, 12.229], [8.767, 0.174, 12.913], [5.742, 7.148, 13.284], [5.918, 1.714, 12.855], [7.588, 3.105, 13.962], [6.16, 8.498, 18.155], [1.284, 9.25, 16.058], [7.058, 8.498, 14.88], [3.454, 5.526, 14.052], [4.87, 10.074, 16.807], [4.411, 1.659, 16.504], [8.195, 6.364, 13.967], [2.589, 8.256, 15.001], [1.039, 4.918, 18.068], [8.089, 0.884, 15.323], [7.456, 6.72, 16.396], [7.923, 8.333, 12.228], [4.83, 9.13, 14.856]]}, "structure_after_r2SCAN": {"cell_angstrom": [10.5, 10.5, 29.0], "elements": "Si O O Si O O O O O O O O O O Si O O O O Si O Si O Si O O O Si O O Si O Si Si O O O O O Si O O Si Si Si Si Si O O O O O O Si Si O O O Si Si Si Si O O O O O O Si Si O O O O Hf O O Hf Hf O O Hf O O O O O Hf Hf O O Hf Hf O O Hf O O O O O Hf O O O Hf Hf Hf O O Hf O O O Hf O O O O O O O O Hf O Hf Hf Hf Hf O O O O O O O O Hf Hf Hf Hf O O O O Zr Gd O Zr O O Gd O O Zr O O O Zr O O O O Gd O Gd", "tags": "1001111100110100100000001010110110011001000101000001100100111100111110012212212222211111122211212111212122211212122211221122112121112212122211111111111111111111111111", "positions_angstrom": [[5.548, 5.232, 9.79], [6.033, 1.217, 6.224], [3.886, 8.082, 8.54], [3.178, 3.289, 11.031], [4.12, 2.771, 12.203], [0.243, 5.877, 12.319], [0.134, 0.147, 9.455], [7.349, 2.064, 11.018], [4.447, 2.524, 7.95], [1.002, 2.716, 5.187], [6.887, 4.461, 10.243], [10.179, 2.01, 14.091], [8.086, 0.843, 7.909], [1.4, 8.137, 9.636], [3.244, 1.565, 8.48], [6.092, 9.52, 7.756], [3.309, 7.951, 11.887], [9.304, 9.105, 7.958], [6.905, 5.936, 5.952], [1.547, 9.244, 5.791], [5.449, 5.414, 8.203], [9.769, 4.477, 8.419], [0.288, 3.91, 7.319], [2.596, 6.413, 5.914], [5.688, 10.611, 19.652], [10.462, 9.365, 5.511], [8.258, 10.035, 10.223], [6.982, 0.121, 6.926], [4.54, 10.118, 12.787], [4.091, 4.594, 10.436], [2.14, 1.703, 5.802], [9.301, 3.92, 11.55], [3.783, 9.478, 11.513], [4.805, 9.402, 8.727], [7.857, 9.764, 5.858], [0.107, 5.162, 9.642], [2.352, 10.138, 11.003], [8.753, 5.523, 7.729], [1.642, 5.239, 5.316], [8.061, 3.347, 10.486], [5.622, 3.816, 6.051], [9.032, 7.354, 5.895], [8.516, 5.862, 6.165], [4.772, 10.256, 18.164], [4.952, 2.414, 6.4], [8.798, 9.565, 11.676], [9.152, 8.893, 6.323], [4.192, 6.049, 5.894], [2.104, 0.169, 5.25], [2.278, 7.878, 5.209], [9.487, 4.816, 5.304], [2.897, 2.139, 9.927], [10.382, 9.152, 11.561], [5.515, 5.344, 6.567], [2.284, 7.912, 8.291], [4.95, 9.569, 10.343], [2.138, 6.531, 7.469], [2.01, 1.713, 7.438], [9.082, 10.408, 8.886], [0.956, 9.537, 10.39], [0.274, 4.737, 11.201], [9.274, 0.648, 14.248], [3.814, 0.082, 8.318], [1.738, 9.137, 7.394], [1.699, 3.919, 11.373], [6.318, 1.863, 17.443], [5.493, 6.596, 10.606], [8.918, 3.266, 9.096], [7.282, 7.518, 13.34], [0.465, 4.179, 5.729], [3.65, 2.209, 5.452], [10.301, 9.969, 14.736], [7.119, 10.608, 23.432], [1.871, 3.597, 23.449], [10.285, 7.035, 17.823], [1.871, 10.601, 23.437], [4.315, 7.094, 23.498], [4.776, 7.155, 18.259], [5.744, 3.597, 21.958], [9.559, 3.601, 23.495], [7.119, 3.604, 23.425], [0.498, 10.602, 21.965], [9.56, 7.104, 23.489], [9.463, 2.798, 16.558], [7.982, 4.583, 15.598], [8.275, 10.766, 19.316], [5.996, 3.607, 19.878], [10.014, 3.74, 18.232], [2.271, 5.254, 19.343], [1.871, 7.104, 23.448], [4.315, 3.592, 23.493], [0.501, 3.603, 21.974], [0.87, 2.721, 15.632], [8.391, 3.311, 19.29], [9.884, 5.352, 21.68], [7.252, 2.616, 15.747], [1.907, 8.849, 21.485], [0.705, 3.589, 19.901], [1.271, 10.6, 19.813], [-0.379, 7.066, 15.869], [7.156, 8.851, 21.48], [4.064, 5.168, 15.785], [9.882, 8.853, 21.674], [5.015, 7.05, 16.06], [1.91, 5.354, 21.492], [8.414, 8.852, 23.062], [3.163, 1.844, 23.07], [7.036, 1.835, 19.301], [2.796, 3.533, 15.793], [7.157, 5.359, 21.476], [1.976, 8.74, 19.455], [4.314, 10.594, 23.496], [8.862, 5.509, 18.203], [9.56, 10.602, 23.488], [8.41, 1.852, 23.059], [7.154, 1.852, 21.474], [1.061, 8.698, 17.625], [5.364, 3.745, 15.913], [9.883, 1.855, 21.675], [4.627, 1.845, 21.674], [3.701, 9.069, 18.546], [0.662, 7.165, 19.786], [4.633, 5.348, 21.683], [3.163, 8.844, 23.071], [8.531, 7.999, 18.141], [7.2, 5.125, 19.387], [8.411, 5.352, 23.062], [7.395, 9.041, 19.327], [5.745, 10.598, 21.963], [3.764, 1.171, 18.308], [1.126, 2.414, 17.696], [5.411, 1.477, 14.785], [1.907, 1.857, 21.486], [4.631, 8.846, 21.68], [3.264, 3.616, 19.5], [7.12, 7.103, 23.441], [3.432, 5.705, 17.595], [0.501, 7.102, 21.971], [5.75, 7.098, 21.968], [3.166, 5.345, 23.076], [2.168, 1.985, 19.346], [2.165, 1.023, 15.596], [3.291, 6.993, 19.7], [6.217, 5.716, 17.802], [0.338, 4.491, 14.732], [8.964, 4.352, 13.832], [1.088, 6.553, 14.214], [6.175, 7.103, 19.856], [4.237, 6.287, 12.163], [8.613, 0.212, 12.797], [5.709, 7.066, 13.186], [5.935, 1.593, 12.654], [7.474, 3.006, 13.688], [5.998, 8.961, 17.879], [1.397, 9.683, 15.83], [7.139, 8.382, 14.705], [3.274, 5.73, 13.949], [4.521, 10.336, 16.496], [4.177, 1.955, 16.225], [8.189, 6.223, 13.629], [2.471, 8.428, 14.853], [0.857, 5.27, 17.844], [8.064, 0.852, 15.265], [7.579, 6.652, 16.221], [7.862, 8.317, 12.075], [4.887, 8.973, 14.824]]}, "run_times": ["melt and quench of 2 cells with the learned potential PET-MAD, 64 runs (166 atoms): 2,068 to 4,930 s each on 4 vCPUs (AMD EPYC, Intel Xeon).", "r²SCAN relaxation in VASP, 128 runs (166 atoms): 1,004 to 11,550 s each on 16 vCPUs (AMD EPYC, Intel Xeon).", "HSE06 single point in VASP, 4 runs (166 atoms): 1,607 to 2,056 s each on 16 vCPUs (AMD EPYC, Intel Xeon)."]}